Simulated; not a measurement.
{"formula": "SrIrF6", "space_group": "Fm-3m", "property": "relaxed structure and formation energy", "method": {"name": "r²SCAN", "program": "Our DFT code, and our DFT code for spin–orbit coupling, in r²SCAN's locally collinear form", "known_error": "On oxides and halides in our tests, it missed measured formation enthalpies by 0.07 eV per atom and volumes by 1% on average. Its competing phases and elements may have used any of our builds. Put on one zero, their energies agreed within 0.13 meV per atom in nine of ten, but about one magnetic run in fifty ended in another state."}, "notes": ["A learned potential took the relaxation's first steps, and DFT finished it. No distortion of lower symmetry was looked for, except any that an order of spins or orbitals brings, so the crystal may be unstable against one.", "The values with spin–orbit coupling rest on a further run, with no atom moved and the spins started along c. All the others leave it out. In our tests on six compounds, our DFT code and VASP differed by 0.01 eV per atom on average in the coupling's effect on the formation energy.", "The hull is built from a list of measured and predicted phases of these elements, in the same method. Most of those were relaxed by a learned potential and then loosely by DFT, which in a few left the potential's cell as it was.", "In our tests the cohesive energies of 22 transition metals missed by 0.4 eV per atom on average, and a compound carries its elements' errors in proportion.", "The formation energy is relative to fcc Sr (ferromagnetic in r²SCAN, unlike the real metal; the moments lower that metal by about 8 meV per Sr atom), fcc Ir and F₂ molecules.", "r²SCAN can choose the wrong magnetic order, or give one to a crystal that really has none."], "caution": "Some of these results are doubtful; see the notes after them.", "values": {"formation_energy_eV_per_atom": -2.636, "energy_above_hull_meV_per_atom": 47, "cohesive_energy_eV_per_atom": 4.41, "band_gap_eV": 0.43, "gap_is_direct": true, "least_direct_gap_eV": 0.43, "density_g_per_cm3": 4.0, "volume_Å3_per_atom": 20.44, "magnetic_order": "ferromagnetic", "kind_of_order_is_decided_in_this_method": false, "net_moment_μB_per_formula_unit": 1.0, "formation_energy_with_spin_orbit_eV_per_atom": -2.679, "band_gap_with_spin_orbit_eV": 0.65, "dimensions_of_bonding": 3, "is_polar": false, "nearest_neighbours_Å": {"Ir–F": 1.94, "Sr–F": 2.4}, "neighbours": {"Sr": "6 F at 2.40 Å [SrF₆ octahedron]", "Ir": "6 F at 1.94 Å [IrF₆ octahedron]", "F": "1 Ir at 1.94 Å and 1 Sr at 2.40 Å"}, "lowest_mixture_of_other_formulas": [{"formula": "SrF2", "space_group": "Fm-3m", "share_of_atoms": 0.375, "formation_energy_eV_per_atom": -4.24, "structure_is_from": "the Materials Project"}, {"formula": "IrF3", "space_group": "R-3c", "share_of_atoms": 0.333, "formation_energy_eV_per_atom": -1.534, "structure_is_from": "the Materials Project"}, {"formula": "IrF6", "space_group": "Pnma", "share_of_atoms": 0.292, "formation_energy_eV_per_atom": -1.634, "structure_is_from": "the Materials Project"}], "energy_above_that_mixture_meV_per_atom": -58}, "structure": {"cell": {"a": 8.681}, "sites": [["Sr", "4a", 0, 0, 0], ["Ir", "4b", 0.5, 0.5, 0.5], ["F", "24e", 0.2766, 0, 0]], "relaxed_in": "r²SCAN", "before_relaxation": {"source": "a calculated one from the Alexandria database", "space_group": "Fm-3m", "cell": {"a": 8.753}, "sites": [["Sr", "4a", 0, 0, 0], ["Ir", "4b", 0.5, 0.5, 0.5], ["F", "24e", 0.2758, 0, 0]]}}, "notes_on_the_results": {"notes": ["Through its 6 F, Sr shares corners with 6 Ir. Through its 6 F, Ir shares corners with 6 Sr.", "The crystal lies 47 meV per atom above another structure of this formula, one built by analogy with a form of BaIrF₆, in space group P-1. That structure has a formation energy of −2.683 eV per atom and 12.9 Å³ per atom, and is listed with 8 atoms in its primitive cell. On its own mesh of k-points, that structure's gap is 0.7 eV in r²SCAN (a full calculation may find another magnetic order, and a gap that differs by about 1 eV).", "The relaxed crystal is itself among the listed phases, one from Alexandria.", "The magnetic order is undecided, since the lowest states are too close to rank with confidence.", "The gap depends on the order: in r²SCAN and on the same k-points, another state, with opposed spins and no net moment, has a gap that is 0.07 eV wider.", "A distortion to a lower symmetry shifts atoms by up to 0.04 Å, which is averaged out in the structure that is given. Before that averaging, Ir has 6 F (4 at 1.92 and 2 at 1.97 Å).", "The band gap is direct, at X. Both edges of the gap belong to the minority spin.", "Without a U, the gap in r²SCAN of a compound with moments on an open d shell can be several times too narrow.", "In a run with spin–orbit coupling, the spin density nearly cancels within each atom and over the cell, but it doesn't vanish. The magnetic orders were compared without the coupling, which can change which is lowest.", "The two runs' gaps are 0.68 eV with the coupling and 0.46 eV without it, and the gap that is given adds that change to the ground state's own.", "With spin–orbit coupling, Ir's spin density can point many ways within each atom, and r²SCAN has no unique form for that. The run with it takes the locally collinear form, which follows the spin's direction at each point. The gap and Ir's spin can depend strongly on that choice, and on the code. The projected form, which is our DFT code's default and takes only the spin along one axis, tends to give narrower gaps, and the multicollinear form wider ones. None is known to be the most accurate. We haven't tested this form's energies or densities of states against another code."]}, "run_times": {"relaxation_and_ground_state": ["The learned potential PET-MAD, first guess at the structure, which DFT may not use (8 atoms): 13 s on 4 vCPUs (Intel Xeon).", "Our DFT code, r²SCAN single point, 7 runs (8 atoms, spin-polarised): from 3 s (5×5×5 k-mesh, light settings) to 17 s (8×8×8 k-mesh) on 4 vCPUs (AMD EPYC), summing to 62 s.", "Our DFT code, r²SCAN relaxation (8 atoms, 6×6×6 k-mesh, spin-polarised, 4 steps): 16 s on 4 vCPUs (AMD EPYC).", "Our DFT code, r²SCAN single point, 11 runs: from 8 s (8 atoms, 6×6×6 k-mesh, light settings) to 22 s (16 atoms, 108 k-points, spin-polarised, light settings) on 4 vCPUs (AMD EPYC), summing to 2.5 min.", "Our DFT code, r²SCAN single point (32 atoms, 64 k-points, spin-polarised, light settings): 28 s on 16 vCPUs (AMD EPYC).", "Our DFT code, r²SCAN relaxation, 2 runs (spin-polarised): 12 s (8 atoms, 5×5×5 k-mesh, 6 steps) and 20 s (16 atoms, 64 k-points, 5 steps) on 16 vCPUs (AMD EPYC).", "Our DFT code, r²SCAN single point with band energies (8 atoms, 6×6×6 k-mesh, bands at 94 k-points, spin-polarised): 12 s on 16 vCPUs (AMD EPYC).", "Our DFT code, r²SCAN single point with band energies (8 atoms, 6×6×6 k-mesh, bands at 17 k-points, spin-polarised): 10 s on 4 vCPUs (AMD EPYC).", "Our DFT code, r²SCAN single point with band energies (8 atoms, 75 k-points, bands at 13 k-points, spin-polarised): 19 s on 4 vCPUs (Intel Xeon).", "Our DFT code, r²SCAN+SOC single point with band energies (8 atoms, 75 k-points, bands at 13 k-points, with a search for the band edges over many further k-points): 92 s on 4 vCPUs (Intel Xeon).", "Together these used 43 vCPU-minutes."]}}